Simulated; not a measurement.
{"formula": "CsRb2AlBi2", "space_group": "Ibam", "property": "electric field gradients and quadrupole couplings", "method": {"name": "r²SCAN+rVV10", "program": "dft", "known_error": "In our tests on 74 crystals, 83 quadrupole couplings of various elements lay typically 10% from the measured ones, and within 25% four times in five, though small ones can be far off."}, "notes": ["The gradients are for atoms at rest. Vzz is the tensor's principal value of largest size. A coupling is the size of eQVzz/h, for the isotope's tabulated quadrupole moment Q (Stone, IAEA, INDC(NDS)-0833, 2021, and for Bi arXiv:2503.19488). The gradients are calculated with harder PAW data than usual, which can change the gradients at elements other than Bi by about a tenth.", "Spin–orbit coupling is left out, which can move the gradients at and beside Bi. In our tests it moved some heavy elements' by next to nothing, and Bi's in Bi₂Se₃ by over half.", "The remaining notes are on the crystal's structure and ground state.", "The ground state's two gaps alone don't show whether spin–orbit coupling has inverted the bands.", "Without spin–orbit coupling, the gap in r²SCAN+rVV10 of a compound of Pb, Bi or Po can be far wider than the real one, as it is in PbTe and Bi₂Te₃.", "With spin–orbit coupling a gap in r²SCAN+rVV10 is usually too narrow, unless the bands are inverted, so it needn't be nearer the real one than the gap without."], "values": {"sites": {"Cs": {"Vzz_1e21_V_per_m2": -14.7, "asymmetry": 0.07, "isotope": "133Cs", "quadrupole_coupling_size_MHz": 1.22, "highest_NQR_line_MHz": 0.262}, "Rb": {"Vzz_1e21_V_per_m2": -5.37, "asymmetry": 0.6, "isotope": "87Rb", "quadrupole_coupling_size_MHz": 17.3, "highest_NQR_line_MHz": 9.17}, "Al": {"Vzz_1e21_V_per_m2": 0.159, "asymmetry": 0.2, "isotope": "27Al", "quadrupole_coupling_size_MHz": 0.565, "highest_NQR_line_MHz": 0.168}, "Bi": {"Vzz_1e21_V_per_m2": -41.5, "asymmetry": 0.33, "Vzz_axis": "at 87° to its shortest bond (to Al)", "isotope": "209Bi", "quadrupole_coupling_size_MHz": 423, "highest_NQR_line_MHz": 69.9}}}, "structure": {"cell": {"a": 9.364, "b": 15.203, "c": 7.467}, "sites": [["Cs", "4a", 0, 0, 0.25], ["Rb", "8j", 0.1898, 0.325, 0], ["Al", "4b", 0.5, 0, 0.25], ["Bi", "8j", 0.1725, 0.5927, 0]], "relaxed_in": "r²SCAN+rVV10", "starting_structure": "a calculated one from the Alexandria database"}, "ground_state": {"method": "r²SCAN+rVV10", "program": "dft", "energy_above_hull_meV_per_atom": 22, "magnetic_order": "none"}, "notes_on_the_results": {"notes": ["By Löwdin's projections, Bi's p orbital along the axis of Vzz holds 1.53 electrons, and the two across it 1.25 each on average. These counts move charge from anions to cations, so they compare only between sites with like neighbours, and to about 0.03 electron. In our tests such counts followed large changes of a gradient, but not always those of about 10%."]}, "run_times": {"this_property": ["r²SCAN+rVV10 single point with electric field gradients (12 atoms, 75 k-points, 800 eV cutoff): 3.0 min on 4 vCPUs (Intel Xeon).", "r²SCAN+rVV10 single point (12 atoms, 75 k-points): 51 s on 4 vCPUs (Intel Xeon).", "Together these used 15 vCPU-minutes."]}}